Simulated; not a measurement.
{"material": "amorphous Al₃₉Zr₃₉Ga₁₇Ti₅ oxide", "nominal_atomic_percent": {"Al": 14.34, "Ga": 6.25, "O": 63.24, "Ti": 1.84, "Zr": 14.34}, "how_its_cells_were_made": "The learned potential PET-MAD-S 1.6 cooled 6 melts of about 99 atoms (starting temperature 3300 to 4300 K) at 72 to 96 K/ps, with its pressure corrected to DFT's, to 45% of their starting temperature, and then to 300 K in a few ps. VASP, in r²SCAN+rVV10 without spin, then relaxed each glass's atoms and volume at 0 K. Springs kept the hot anions from pairing. So fast a quench leaves more disorder than a real glass has, and the composition may really crystallise or unmix.", "cell": "Number 4 of 6. One cell's values scatter about the glass's.", "atoms_in_the_cell": {"Al": 15, "Ga": 7, "O": 65, "Ti": 1, "Zr": 15}, "structure": {"method": "A learned potential's quench, last relaxed in r²SCAN+rVV10 by our DFT code.", "cubic_cell_side_angstrom": 10.503, "positions_angstrom": {"Al": [[4.22, 0.24, 2.47], [9.92, 4.03, 0.01], [7.77, 3.04, 9.08], [8.77, 1.36, 3.69], [6.65, 9.87, 1.23], [3.97, 9.0, 10.29], [1.52, 4.68, 5.31], [7.21, 5.77, 8.93], [2.06, 5.12, 0.78], [8.23, 0.43, 6.68], [1.69, 1.69, 2.65], [6.08, 7.63, 3.36], [8.82, 8.95, 3.06], [4.39, 6.44, 5.06], [2.33, 0.74, 10.18]], "Ga": [[5.49, 4.01, 6.69], [2.48, 3.44, 8.32], [5.55, 6.81, 0.56], [10.44, 2.11, 8.33], [2.99, 7.75, 2.18], [9.12, 6.56, 0.85], [0.49, 7.23, 3.36]], "O": [[1.86, 8.37, 3.76], [9.29, 10.48, 8.02], [4.35, 7.49, 3.42], [9.36, 0.95, 5.38], [0.01, 1.93, 3.27], [6.29, 7.5, 5.13], [9.33, 5.53, 7.04], [2.94, 2.45, 9.88], [7.93, 10.15, 0.12], [5.8, 3.43, 2.15], [2.07, 0.63, 4.08], [8.5, 3.16, 3.71], [8.78, 2.48, 7.63], [5.33, 5.21, 4.09], [7.09, 8.93, 2.73], [1.69, 6.42, 1.99], [6.66, 1.31, 6.74], [1.27, 0.8, 1.18], [4.52, 10.42, 6.57], [6.22, 2.33, 9.61], [6.4, 9.88, 8.47], [7.02, 4.3, 7.77], [10.08, 9.07, 10.01], [6.65, 3.49, 5.34], [3.81, 7.88, 6.03], [1.89, 3.31, 3.83], [3.55, 4.31, 1.39], [5.66, 0.75, 1.59], [4.27, 2.93, 7.58], [3.02, 5.35, 4.67], [7.66, 9.25, 6.37], [0.38, 3.79, 8.97], [4.73, 5.7, 6.78], [6.54, 6.4, 2.11], [2.32, 9.49, 9.64], [9.14, 0.06, 2.47], [9.17, 2.28, 10.31], [9.79, 7.84, 7.73], [9.48, 8.22, 4.52], [0.76, 0.8, 9.26], [8.92, 4.99, 1.92], [3.67, 7.17, 0.4], [2.5, 5.12, 9.5], [1.79, 7.39, 8.16], [7.9, 7.11, 10.12], [1.87, 4.93, 7.05], [9.71, 7.79, 2.06], [5.67, 8.66, 0.44], [0.38, 5.67, 4.3], [8.13, 5.61, 4.78], [4.45, 2.42, 4.68], [3.44, 1.82, 2.17], [4.47, 8.21, 8.61], [4.6, 10.23, 4.09], [0.01, 3.53, 5.43], [0.76, 3.85, 1.28], [1.41, 10.08, 6.41], [0.01, 5.86, 10.33], [3.4, 9.48, 1.58], [1.49, 2.2, 7.17], [7.13, 7.2, 7.76], [4.21, 0.4, 9.95], [5.53, 5.73, 9.59], [8.29, 4.56, 9.81], [7.08, 0.93, 4.07]], "Ti": [[5.64, 1.13, 5.07]], "Zr": [[0.84, 1.5, 5.4], [8.5, 3.93, 6.04], [2.89, 9.47, 5.12], [3.89, 3.9, 3.4], [4.75, 2.53, 0.63], [5.19, 1.02, 8.25], [8.46, 7.26, 6.0], [9.84, 0.37, 0.42], [3.65, 6.42, 8.41], [10.32, 4.02, 3.15], [0.42, 5.9, 8.29], [0.79, 9.27, 8.31], [8.19, 8.87, 8.92], [5.65, 8.6, 6.93], [7.04, 4.6, 3.22]]}}, "density": {"method": "The volume that VASP's r²SCAN+rVV10 gave after the learned potential's quench.", "known_error": "It was 4% from the measured density (root mean square) in 45 oxide glasses and dense films.", "g_per_cm3": 4.8}, "thermal_conductivity": {"method": "Calculated by the harmonic theory of Allen and Feldman, in r²SCAN+rVV10 without spin, by our plane-wave PAW DFT code. That relaxed the cell's atoms again at its volume, to 0.003 eV/Å, and found its force constants by perturbation theory, at 500 eV and Γ. They were interpolated to 4×4×4 wavevectors, with the long-ranged forces of the Born charges. A mode's diffusivity sums its couplings to the others by the heat flux, and we gave that sum's delta function a Gaussian's standard deviation of 1.3 meV, which is four spacings of the lower half of the modes. The modes have Bose–Einstein statistics, and the structure is frozen at every temperature. Anharmonicity, the long free paths of sound waves, any electrons' heat and a film's interfaces are left out.", "known_error": "It usually reads low, and it failed its check on films. For about 55 bulk oxide glasses at room temperature, it gave a median 0.8 of the measured value, and 0.65 to 1.1 for eight in ten. About a quarter of those were measured as diffusivities, which we multiplied by our own heat capacities. For 19 oxide and nitride films the median was 0.8 too, but that range was 0.5 to 1.6, and it predicted the changes between one laboratory's films no better than assuming none. In–Zn and In–Ga–Zn oxides read 0.45 to 0.75, and no oxide of Hf or Zr could be checked. Other temperatures are nearly unchecked, and the cold values can be much lower still, as Si₃N₄'s was at 100 K.", "at_300_k_w_per_m_k": 1.14, "along_x_y_and_z_at_300_k_w_per_m_k": [1.19, 1.13, 1.1], "by_temperature_w_per_m_k": {"100 K": 0.503, "150 K": 0.743, "200 K": 0.92, "250 K": 1.05, "300 K": 1.14, "400 K": 1.26, "500 K": 1.32, "600 K": 1.36}}, "dielectric_response": {"method": "Perturbation theory in r²SCAN+rVV10 by our DFT code, on a shifted 2×2×2 mesh, with the ions' part from the harmonic modes at Γ. One soft mode can dominate that part in a cell.", "known_error": "These weren't themselves checked against measurements. In 356 oxide cells both constants were a median 2% above those of a method in VASP, whose static constant erred by about 25% against measured oxides. That one was 1.6 to 1.8 times too high for five of nine films with much La or Zr, and only 0.4 to 0.6 of the four highest measured constants, those of Nb₂O₅, SrTa₂O₆, LaLuO₃ and a bismuth borate.", "electronic_dielectric_constant": 3.94, "static_dielectric_constant": 17.7, "mean_born_charges_e": {"Al": 3.03, "Ga": 3.12, "O": -2.23, "Ti": 4.2, "Zr": 4.89}}, "run_times": ["r²SCAN+rVV10 relaxation, perturbation theory with a field and Allen–Feldman sums in our DFT code (103 atoms): 571 s on 16 vCPUs (AMD EPYC)."]}